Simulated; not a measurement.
{"formula": "Hf5ZrFe6", "space_group": "Cmmm", "property": "relaxed structure and formation energy", "method": {"name": "r²SCAN", "program": "our DFT code", "known_error": "On magnetic metals in our tests, it missed measured formation enthalpies by 0.08 eV per atom and volumes by 2% on average. Its competing phases and elements may have used any of our builds. Put on one zero, their energies agreed within 0.13 meV per atom in nine of ten, but about one magnetic run in fifty ended in another state."}, "notes": ["A learned potential took the relaxation's first steps, and DFT finished it. No distortion of lower symmetry was looked for, except any that an order of spins or orbitals brings, so the crystal may be unstable against one.", "The values with spin–orbit coupling rest on a further run, with no atom moved and the spins started along c. All the others leave it out. In our tests on six compounds, our DFT code and VASP differed by 0.01 eV per atom on average in the coupling's effect on the formation energy.", "The hull is built from a list of measured and predicted phases of these elements, in the same method. Most of those were relaxed by a learned potential and then loosely by DFT, which in a few left the potential's cell as it was.", "In our tests the cohesive energies of 22 transition metals missed by 0.4 eV per atom on average, and a compound carries its elements' errors in proportion.", "The states at the Fermi level are averaged over about 0.1 eV.", "A label such as Hf1 counts that element's sites, in the structure's order.", "The formation energy is relative to hcp Hf, ω-Zr (lower in r²SCAN than its usual form) and ferromagnetic bcc Fe.", "Our list of phases has no other structure of this formula, so none was compared.", "r²SCAN puts the magnetic metals Cr, Fe and Co too low in energy beside many of their compounds, so one that has been made can seem unstable, most of all where that element is among its competing phases. In our tests, the formation energies of CoSb, Co₂P, Zr₂Co, HfCo₂, FeGe, FeSi and Cr₃Si lay about 0.1 to 0.2 eV per atom above measured ones, but those of Pt's alloys with Cr or Fe (CrPt₃, FePt, FePt₃ and Fe₃Pt) lay about as far below.", "r²SCAN can give a metal moments that are too large, or that the real one lacks, and can choose the wrong order."], "structure": {"cell": {"a": 4.459, "b": 13.38, "c": 6.236}, "sites": [["Hf", "2a", 0, 0, 0], ["Hf", "4i", 0, 0.3333, 0], ["Hf", "4j", 0, 0.3325, 0.5], ["Zr", "2d", 0, 0, 0.5], ["Fe", "4l", 0, 0.5, 0.2489], ["Fe", "8n", 0, 0.1672, 0.2494]], "relaxed_in": "r²SCAN", "before_relaxation": {"source": "a calculated one from the Alexandria database", "space_group": "Cmmm", "cell": {"a": 4.446, "b": 13.334, "c": 6.27}, "sites": [["Hf", "2a", 0, 0, 0], ["Hf", "4i", 0, 0.3334, 0], ["Hf", "4j", 0, 0.3326, 0.5], ["Zr", "2d", 0, 0, 0.5], ["Fe", "4l", 0, 0.5, 0.2484], ["Fe", "8n", 0, 0.1674, 0.2491]]}}, "values": {"formation_energy_eV_per_atom": -0.11, "energy_above_hull_meV_per_atom": 85, "cohesive_energy_eV_per_atom": 5.57, "band_gap_eV": 0.0, "states_at_fermi_level_per_eV_per_atom": 0.33, "unenhanced_sommerfeld_coefficient_mJ_per_K2_per_mol_of_atoms": 0.79, "density_g_per_cm3": 11.77, "volume_Å3_per_atom": 15.51, "magnetic_order": "antiferromagnetic", "kind_of_order_is_decided_in_this_method": true, "net_moment_μB_per_formula_unit": 0.0, "formation_energy_with_spin_orbit_eV_per_atom": -0.122, "band_gap_with_spin_orbit_eV": 0.0, "states_at_fermi_level_with_spin_orbit_per_eV_per_atom": 0.34, "dimensions_of_bonding": 3, "is_polar": false, "nearest_neighbours_Å": {"Hf–Fe": 2.71, "Zr–Fe": 2.72}, "neighbours": {"Hf1": "8 Fe at 2.72 Å, 2 Zr at 3.12 Å and 4 Hf at 3.15 Å", "Hf2": "8 Fe (2 at 2.71 and 6 at 2.72 Å) and 6 Hf (2 at 3.12 and 4 at 3.15 Å)", "Hf3": "8 Fe (2 at 2.71, 4 at 2.72 and 2 at 2.73 Å), 4 Hf (2 at 3.12 and 2 at 3.14 Å) and 2 Zr at 3.16 Å", "Zr": "8 Fe (4 at 2.72 and 4 at 2.73 Å) and 6 Hf (2 at 3.12 and 4 at 3.16 Å)", "Fe1": "6 Hf (4 at 2.72 and 2 at 2.73 Å), 2 Zr at 2.72 Å and 6 Fe (1 at 3.11, 1 at 3.13 and 4 at 3.16 Å)", "Fe2": "7 Hf (2 at 2.71 and 5 at 2.72 Å), 1 Zr at 2.73 Å and 6 Fe at 3.11 to 3.16 Å"}, "lowest_mixture_of_other_formulas": [{"formula": "HfFe2", "space_group": "Fd-3m", "share_of_atoms": 0.75, "formation_energy_eV_per_atom": -0.256, "structure_is_from": "the Materials Project"}, {"formula": "HfZr2", "space_group": "P6/mmm", "share_of_atoms": 0.125, "formation_energy_eV_per_atom": -0.03, "structure_is_from": "OQMD"}, {"formula": "Hf", "share_of_atoms": 0.125}], "energy_above_that_mixture_meV_per_atom": 85}, "notes_on_the_results": {"notes": ["The relaxed crystal is itself among the listed phases, one from Alexandria."]}, "run_times": {"relaxation_and_ground_state": ["The learned potential PET-OMat, first guess at the structure, which DFT may not use (12 atoms): 7 s on 4 vCPUs (Intel Xeon).", "Our DFT code, r²SCAN single point, 14 runs (12 atoms): from 41 s (200 k-points, light settings) to 5.5 min (200 k-points, spin-polarised, light settings) on 4 vCPUs (Intel Xeon), summing to 30 min.", "Our DFT code, r²SCAN single point, 33 runs (spin-polarised): from 18 s (24 atoms, 96 k-points, light settings) to 3.1 min (24 atoms, 240 k-points) on 16 vCPUs, summing to 35 min.", "Our DFT code, r²SCAN relaxation, 11 runs (spin-polarised): from 25 s (12 atoms, 200 k-points, 7 steps) to 2.5 min (24 atoms, 96 k-points, 6 steps) on 16 vCPUs, summing to 13 min.", "Our DFT code, r²SCAN single point (24 atoms, 100 k-points, spin-polarised, light settings): 93 s on 16 vCPUs (AMD EPYC).", "Our DFT code, r²SCAN single point (12 atoms, 144 k-points, spin-polarised, light settings): 2.4 min on 4 vCPUs (Intel Xeon).", "Our DFT code, r²SCAN single point with band energies (12 atoms, 480 k-points, bands at 214 k-points, spin-polarised): 2.7 min on 16 vCPUs (Intel Xeon).", "Our DFT code, r²SCAN single point with density of states (12 atoms, 135 k-points, 1,080-point k-mesh for the density of states, spin-polarised): 77 s on 16 vCPUs (Intel Xeon).", "Our DFT code, r²SCAN+SOC single point with density of states (12 atoms, 135 k-points, 1,080-point k-mesh for the density of states): 5.0 min on 16 vCPUs (Intel Xeon).", "Together these used 18 vCPU-hours."]}}